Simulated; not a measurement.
{"formula": "Ba6Sc2Ga4O15", "space_group": "P2/c", "property": "refractive index and optical absorption", "method": {"name": "r²SCAN by independent particles, moved to HSE06's gap, without excitons, local fields, phonons or spin–orbit coupling", "program": "dft", "known_error": "In our tests on 54 crystals with direct gaps over 1.2 eV, it missed the refractive index measured below the gap by 3% on average, while Abbe numbers were about a quarter too high, and absorption near the edge was often only half the measured."}, "notes": ["The remaining notes are on the crystal's structure and ground state.", "The gap in r²SCAN is typically 20 to 30% too narrow, by our tests."], "structure": {"cell": {"a": 7.843, "b": 5.844, "c": 18.192, "beta": 91.69}, "sites": [["Ba", "2e", 0, 0.2277, 0.25], ["Ba", "2f", 0.5, 0.1877, 0.25], ["Ba", "4g", 0.0237, 0.2483, 0.5883], ["Ba", "4g", 0.4985, 0.2531, 0.9221], ["Sc", "4g", 0.2499, 0.2489, 0.4114], ["Ga", "4g", 0.2311, 0.2635, 0.7699], ["Ga", "4g", 0.2465, 0.2471, 0.0563], ["O", "2e", 0, 0.703, 0.25], ["O", "4g", 0.045, 0.264, 0.106], ["O", "4g", 0.2332, 0.013, 0.4968], ["O", "4g", 0.235, 0.4955, 0.9903], ["O", "4g", 0.2454, 0.0241, 0.8374], ["O", "4g", 0.2747, 0.4699, 0.3199], ["O", "4g", 0.3178, 0.1661, 0.6851], ["O", "4g", 0.4736, 0.2515, 0.088]], "relaxed_in": "r²SCAN", "starting_structure": "a guess, made by putting other elements into another crystal's structure, and relaxing or resizing it with learned potentials"}, "values": {"refractive_index_at_long_wavelengths": 1.9, "electronic_permittivity": 3.6, "refractive_index_at_589_nm": 1.93, "refractive_index_at_589_nm_by_polarisation": {"at 34° from a": 1.92, "along b": 1.93, "at 32° from c": 1.95}, "birefringence_at_long_wavelengths": 0.029, "birefringence_at_589_nm": 0.031, "abbe_number": 40, "onset_of_direct_absorption_at_1_per_μm_eV": 5.21, "onset_above_band_gap_eV": 0.07, "onset_of_direct_absorption_at_10_per_μm_eV": 6.18, "direct_absorption_at_589_nm_per_μm": 0, "efficiency_of_an_ideal_solar_cell_0.5_μm_thick_by_direct_absorption_percent": 0.0}, "ground_state": {"method": "r²SCAN", "program": "dft", "energy_above_hull_meV_per_atom": 3, "magnetic_order": "none"}, "notes_on_the_results": {"notes": ["Every transition is moved up by 1.00 eV, which makes the least direct gap 5.14 eV, as in HSE06. That is also its band gap.", "The transition across r²SCAN's least direct gap, at Γ, is weak: its Kane energy 2|p|²/m is 0.96 eV, as a mean over polarisations. The first transition at that point whose mean Kane energy is 1 eV or more lies 0.07 eV higher.", "The polarisations' onsets lie close together: their spread, from where one reaches 1 per μm to where all do, is 0.07 eV.", "Up to 12 eV, the mean ε₂, smoothed by 0.1 eV, has peaks of 4.7 at 7.2 eV and 4.2 at 9.3 eV.", "The onsets share the error of HSE06's gap. In our tests on crystals other than halides to which it gave 4 to 6 eV, HSE06 missed 14 measured band gaps by 0.4 eV on average, nearly always too narrow, and 28 edges of absorption by as much, either way."]}, "run_times": {"this_property": ["HSE06 single point with band energies (54 atoms, 8 k-points, bands at 4 k-points): 58 s on 32 vCPUs (Intel Xeon).", "r²SCAN single point with independent-particle optics (54 atoms, 24 k-points, 12-point k-mesh for the optics, 476 bands, k·p interpolation between the k-points): 2.6 min on 16 vCPUs (Intel Xeon).", "r²SCAN single point with independent-particle optics (54 atoms, 24 k-points, 1 k-point for the optics, 176 empty bands): 36 s on 16 vCPUs (Intel Xeon).", "Together these used 82 vCPU-minutes."]}}